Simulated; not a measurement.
{"formula": "K3TlCe2Se6", "space_group": "C2/m", "property": "band gap", "method": {"name": "HSE06, without phonons or spin–orbit coupling, but for the values that name the coupling", "program": "dft", "known_error": "In our three tests on gaps that end in an empty f level, HSE06 without spin–orbit coupling lay 0 to 1.1 eV above the measured optical gap."}, "notes": ["The change that spin–orbit coupling makes to the gap is from HSE06 made self-consistent with it.", "Coordinates of k are in the reciprocal axes of the conventional cell.", "The remaining notes are on the crystal's structure and ground state.", "r²SCAN leaves the 4f electron of trivalent Ce at the Fermi level, which can make an insulator a metal. A partly filled 4f shell has several states in r²SCAN, and a calculation can end in one that is up to 0.1 eV per atom above the lowest."], "caution": "The crystal's structure or ground state is in some doubt; see the notes after the results.", "values": {"band_gap_eV": 1.19, "gap_type": "direct", "valence_top_at": "zone-boundary point k = (0, 0, 0.5)", "conduction_bottom_at": "zone-boundary point k = (0, 0, 0.5)", "least_direct_gap_eV": 1.19, "band_gap_with_spin_orbit_eV": 1.04, "least_direct_gap_with_spin_orbit_eV": 1.04}, "structure": {"cell": {"a": 7.598, "b": 13.109, "c": 7.842, "beta": 108.8}, "sites": [["K", "2a", 0, 0, 0], ["K", "4g", 0, 0.3467, 0], ["Tl", "2d", 0, 0.5, 0.5], ["Ce", "4h", 0, 0.1682, 0.5], ["Se", "4i", 0.2036, 0, 0.7083], ["Se", "8j", 0.2436, 0.184, 0.2864]], "relaxed_in": "r²SCAN+rVV10", "starting_structure": "a calculated one from the Alexandria database"}, "ground_state": {"method": "r²SCAN+rVV10", "program": "dft", "energy_above_hull_meV_per_atom": 23, "band_gap_eV": 0.55, "band_gap_with_spin_orbit_eV": 0.48, "magnetic_order": "none"}, "notes_on_the_results": {"notes": ["The coupling changes the ground state's gap by at most a third, and on average narrows its direct gaps by under a third of the least one, so the bands are taken not to be inverted by it.", "The remaining notes are on the crystal's structure and ground state.", "Its Ce comes out tetravalent, with no moment, which is doubtful in a compound without N, O, F or Cl: in our tests Ce was trivalent in all 30 such compounds that had a gap and a measured structure, though most of their formulas ask for that. So the real crystal, if it exists, may have moments on Ce, and then a narrower gap or none, whatever the method's usual error."]}, "run_times": {"this_property": ["HSE06 single point with band energies, 3 runs (12 atoms): from 57 s (18 k-points, bands at 4 k-points) to 2.8 min (36 k-points, bands at 3 k-points) on 16 vCPUs, summing to 6.0 min.", "HSE06+SOC single point with band energies (12 atoms, 3×3×3 k-mesh, bands at 1 k-point): 11 min on 32 vCPUs (Intel Xeon).", "Together these used 7.2 vCPU-hours."]}}